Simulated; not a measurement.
{"film": "amorphous In–Ga oxide (In:Ga = 1:5)", "defect": "one added H", "method": "Plane-wave PAW DFT in VASP 6.6.1, with the potentials In_d, Ga_d_GW, Zn, O and H, at 450 eV, in a periodic amorphous cell of about 72 metal atoms, made self-consistent at the one k-point (¼, ¼, ¼). Each run begins with a rough one in PBEsol, which in a charged cell gives a BRMIX warning, as it starts from neutral atoms. Every run is a single point at a structure that r²SCAN relaxed in our DFT code, in a cell that a learned potential had quenched. A defect's structure is a minimum from a search about one site. It needn't be the lowest there, nor its charge the stable one. The cell has one defect for about 100 O, and a uniform background cancels any charge. Its O are matched to the perfect film's by the least movement, which also names any vacant site, and a distance from the defect is from the nearest of that site and its H. r²SCAN and LAK are meta-GGAs, and HSE06 is a screened hybrid. A hyperfine coupling, as ESR or ENDOR sees it, is between the cell's one unpaired electron and a nucleus, with the atoms at rest, scalar relativity and no spin–orbit coupling. It has an isotropic (Fermi contact) part and a dipolar one, and its principal values include both. The core's polarisation is included for O, and left out for the metals. The nuclear g-factors are 5.586 for ¹H, −0.758 for ¹⁷O, 1.231 for ¹¹⁵In, 1.344 for ⁶⁹Ga and 0.350 for ⁶⁷Zn, from PySCF's table. An atom's spin is that within its own sphere, so the atoms' spins add up to less than one, and H's small sphere holds only about 37% of a neutral H atom's. The spread is the share of the atoms over which the spin lies, by the participation ratio of their spins' sizes. The pattern's standard deviation is that in field of all the ESR lines together, resolved splittings included, from the couplings of all the cell's In, Ga and H, taken as those isotopes, over all directions, at a g of 2 and in a much greater field. It isn't one line's width, and where one nucleus gives most of it, ESR may see separate lines. In, Ga and Zn count as bonded to O within 2.65, 2.35 and 2.5 Å, and to H within 2.45, 2.2 and 2.25, and H to O within 1.3.", "film's_making": "The film is modelled by 8 cubic, periodic and stoichiometric cells of 180 atoms, with no surface and no hydrogen of their own. A learned potential cooled each from a melt, at 10 K/ps from 1,900 to 700 K, at no pressure. r²SCAN relaxed the cells to zero pressure, though a cube keeps a shear stress of about 1 GPa, and aged them: it put a vacancy (neutral, and +2) or a proton at each O, or a hydride beside each metal atom, relaxed, undid that and relaxed again, and kept any form that was over 0.04 eV lower with no O–O or metal–metal bond. A wider search can still find lower ones. A sputtered or ALD film isn't made so, and its structure may differ.", "known_errors": "Such a form is almost never the stable one, and many sites have none. Of about 2,100, 99% lay over the mean of the two neighbouring charges in HSE06, and a neutral H atom by 1.7 to 3.2 eV. In eight small radicals in r²SCAN, each element's largest principal values were on average within 3% of those of PySCF with all electrons. In another, whose spin lies in a p orbital of O, r²SCAN's isotropic part there was 50% too large, and HSE06's 4%. At a Zn with spin in its d shell, the core's term that is left out can exceed the isotropic coupling. In six defects' cells in r²SCAN, four k-points moved the largest isotropic coupling by at most 3%, though in three the gap closed, so a larger cell, which wasn't tried, might not hold the electron so. LAK's and HSE06's values are at r²SCAN's structure, and would differ at their own. No second code has repeated a film.", "lab_check": "Against the largest principal values at ten nuclei, of interstitial Zn in ZnSe, H in CaF₂, muonium in MgO and the radicals ZnH, GaO and InO, HSE06's median miss was 5%, with eight within 30%, which passes our bars of 15% and three quarters. r²SCAN's was 5%, and LAK's 6%. But the only Ga and In among them, in GaO and InO, were 46 and 68% too small in HSE06, 30 and 44% in r²SCAN, and 10 and 12% in LAK. We found no measured coupling of a vacancy, or in a film.", "series": "Hyperfine couplings: added H atoms in amorphous In–Ga oxide (In:Ga = 1:5)", "cell": {"name": "cell 7, site 85", "atoms_with_no_defect": "In12 Ga60 O108", "side_Å": 12.94, "film's_density_g/cm³": 5.5}, "charge": "0", "hydrogen_is": "a hydroxyl", "atoms_within_4_Å_of_the_defect_or_described_below,_by_their_numbers_in_this_cell,_xyz_in_Å": "H 180: 0.00 0.00 0.00; O 85: -0.38 0.25 0.89; Ga 56: 1.80 0.53 -1.01; Ga 65: -2.08 0.95 0.60; O 142: -0.69 -2.19 -1.04; In 2: 0.83 1.72 1.84; Ga 38: 0.02 -2.64 0.68; O 141: 2.45 1.05 0.67; O 163: -1.58 1.98 -1.27; O 161: -1.72 -2.11 1.18; O 75: 1.84 -2.27 0.58; O 104: -3.06 -0.06 -0.63; Ga 13: -2.55 -1.93 -0.58; O 144: 1.56 2.00 -2.19; O 113: 2.82 -0.78 -1.83; O 128: -1.79 2.63 1.42; O 167: 0.77 3.43 0.60; Ga 49: -0.22 2.48 -2.56; Ga 55: 0.06 -2.45 -2.69; O 153: -3.10 0.23 2.04; O 116: -0.32 1.00 3.58; O 158: 0.43 -2.52 2.83; Ga 28: -3.12 1.17 -2.05; Ga 19: 4.18 1.77 0.97; Ga 42: 2.74 2.36 -3.71; In 6: 5.25 0.62 -2.29", "electrons": "one more than O²⁻, OH⁻, H⁻ and H₂ need", "spin's_spread": {"r²SCAN": 0.026, "LAK": 0.025, "HSE06": 0.022}, "atom_with_the_most_spin_in_its_sphere": {"r²SCAN": "Ga 56", "LAK": "Ga 56", "HSE06": "Ga 56"}, "nuclei,_which_are_any_H_and_the_atoms_with_the_most_spin_or_contact_density": [{"nucleus": "¹H of atom 180", "neighbours_(and_how_many_O_each_metal_has)": "nearest O at 0.994 and 2.52 Å; its O has Ga at 1.86 Å (5 O), In at 2.14 Å (5 O)", "spin_in_s,_p_and_d": {"r²SCAN": "-0.002 0.015 0.000", "LAK": "-0.004 0.018 0.000", "HSE06": "-0.002 0.015 0.000"}, "isotropic_coupling_MHz": {"r²SCAN": -11.2, "LAK": -18.7, "HSE06": -15.8}, "principal_values_MHz": {"r²SCAN": [-30.3, 32.8, -36.1], "LAK": [29.0, -39.3, -45.6], "HSE06": [28.5, -35.1, -40.8]}}, {"nucleus": "⁶⁹Ga of atom 56", "neighbours": "O at 1.85, 1.88 and 1.90 Å; nearest metal Ga at 3.18 Å", "from_the_defect_Å": 2.13, "in_the_perfect_film": "O at 1.85, 1.85, 1.90 and 1.94 Å; nearest metal In at 2.98 Å", "moved_from_there_Å": 0.32, "spin_in_s,_p_and_d": {"r²SCAN": "0.145 0.118 0.010", "LAK": "0.151 0.120 0.008", "HSE06": "0.153 0.122 0.013"}, "isotropic_coupling_MHz": {"r²SCAN": 2869, "LAK": 3010, "HSE06": 2991}, "principal_values_MHz": {"r²SCAN": [2790, 2792, 3025], "LAK": [2925, 2927, 3177], "HSE06": [2909, 2910, 3153]}}, {"nucleus": "¹⁷O of atom 85", "neighbours_(and_how_many_O_each_metal_has)": "Ga at 1.86 Å (5 O), In at 2.14 Å (5 O); H at 0.994 Å", "from_the_defect_Å": 0.99, "in_the_perfect_film": "Ga at 1.87 Å (5 O), Ga at 1.94 Å (4 O), In at 2.16 Å (6 O)", "moved_from_there_Å": 0.7, "spin_in_s,_p_and_d": {"r²SCAN": "0.009 0.060 0.000", "LAK": "0.008 0.066 0.000", "HSE06": "0.009 0.059 0.000"}, "isotropic_coupling_MHz": {"r²SCAN": -84, "LAK": -84, "HSE06": -86}, "principal_values_MHz": {"r²SCAN": [-71, -71, -110], "LAK": [-70, -70, -110], "HSE06": [-73, -73, -112]}}, {"nucleus": "¹⁷O of atom 113", "neighbours_(and_how_many_O_each_metal_has)": "Ga at 1.85 Å (3 O), Ga at 1.93 Å (5 O), Ga at 2.04 Å (6 O)", "from_the_defect_Å": 3.45, "in_the_perfect_film": "Ga at 1.85 Å (4 O), Ga at 1.93 Å (5 O), Ga at 2.02 Å (6 O)", "moved_from_there_Å": 0.4, "spin_in_s,_p_and_d": {"r²SCAN": "0.006 0.057 0.000", "LAK": "0.006 0.060 0.000", "HSE06": "0.006 0.056 0.000"}, "isotropic_coupling_MHz": {"r²SCAN": -51.2, "LAK": -52.5, "HSE06": -51.8}, "principal_values_MHz": {"r²SCAN": [-39.0, -39.5, -75.2], "LAK": [-40.4, -41.0, -76.2], "HSE06": [-39.7, -39.9, -75.7]}}, {"nucleus": "⁶⁹Ga of atom 19", "neighbours": "O at 1.88, 1.89, 1.90, 1.95 and 2.01 Å; nearest metal Ga at 2.83 Å", "from_the_defect_Å": 4.64, "in_the_perfect_film": "O at 1.86, 1.88, 1.90, 1.95 and 2.02 Å; nearest metal Ga at 2.83 Å", "moved_from_there_Å": 0.02, "spin_in_s,_p_and_d": {"r²SCAN": "0.005 0.004 0.002", "LAK": "0.005 0.004 0.002", "HSE06": "0.005 0.004 0.002"}, "isotropic_coupling_MHz": {"r²SCAN": 107, "LAK": 97, "HSE06": 96}, "principal_values_MHz": {"r²SCAN": [103, 103, 113], "LAK": [93, 94, 104], "HSE06": [93, 93, 103]}}, {"nucleus": "⁶⁹Ga of atom 42", "neighbours": "O at 1.88, 1.92, 1.93, 1.96 and 2.04 Å; nearest metal Ga at 2.87 Å", "from_the_defect_Å": 5.18, "in_the_perfect_film": "O at 1.88, 1.91, 1.92, 2.02 and 2.08 Å; nearest metal Ga at 2.92 Å", "moved_from_there_Å": 0.1, "spin_in_s,_p_and_d": {"r²SCAN": "0.005 0.004 0.001", "LAK": "0.004 0.003 0.001", "HSE06": "0.004 0.004 0.001"}, "isotropic_coupling_MHz": {"r²SCAN": 92.9, "LAK": 82.1, "HSE06": 79.5}, "principal_values_MHz": {"r²SCAN": [89.8, 90.2, 98.7], "LAK": [78.8, 79.1, 88.3], "HSE06": [76.4, 76.7, 85.3]}}, {"nucleus": "¹¹⁵In of atom 6", "neighbours": "O at 2.02, 2.02, 2.07 and 2.09 Å; nearest metal Ga at 3.37 Å", "from_the_defect_Å": 5.76, "in_the_perfect_film": "O at 2.01, 2.04, 2.05 and 2.07 Å; nearest metal Ga at 3.34 Å", "moved_from_there_Å": 0.13, "spin_in_s,_p_and_d": {"r²SCAN": "0.002 0.000 0.000", "LAK": "0.001 0.000 0.000", "HSE06": "0.001 0.000 0.000"}, "isotropic_coupling_MHz": {"r²SCAN": 54.2, "LAK": 39.0, "HSE06": 34.2}, "principal_values_MHz": {"r²SCAN": [54.0, 54.1, 54.6], "LAK": [38.7, 38.9, 39.4], "HSE06": [34.0, 34.1, 34.6]}}], "ESR_pattern's_standard_deviation_mT": {"whole": {"r²SCAN": 115.3, "LAK": 120.7, "HSE06": 119.9}, "without_the_nucleus_that_adds_most": {"r²SCAN": 12.4, "LAK": 9.3, "HSE06": 9.0}}, "run_times": ["r²SCAN single point with spin, and hyperfine couplings, in VASP (181 atoms): 2,548 s on 16 vCPUs (AMD EPYC).", "LAK single point with spin, and hyperfine couplings, in VASP (181 atoms): 1,931 s on 16 vCPUs (Intel Xeon).", "HSE06 single point with spin, and hyperfine couplings, in VASP (181 atoms): 4,151 s on 32 vCPUs (AMD EPYC)."]}